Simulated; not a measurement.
{"property": "capture of carriers at a defect's level", "host": "zinc-blende InP", "formula": "InP", "space_group": "F-43m", "defect": "Pd on a site of In", "symbol": "Pd_In", "level": "(+1/0)", "series": ["Capture at the levels of Pd_In in zinc-blende InP", "Capture at the (+1/0) level of Pd_In in zinc-blende InP, alone and with a neighbouring defect", "Capture at the (+1/0) level of defects on a site of In in zinc-blende InP", "Capture at the (+1/0) level of Pd on a cation's site, in several hosts"], "method": "Every value is calculated by DFT, and not measured, in our plane-wave PAW DFT code. Each is under its method's name: the screened hybrid HSE06; DD-r²SCAN, which is r²SCAN with a share of 1/ε∞ = 0.103 of unscreened exact exchange; the middle-range hybrid HISS; or plain r²SCAN, whose gap is too narrow. The cell has 216 sites, on r²SCAN's lattice, with one mean-value k-point and smooth cutoffs centred on 360 eV (HSE06 and HISS) and 390 eV (DD-r²SCAN and r²SCAN). Each charge's start came from a search of many sites, shapes and spins in r²SCAN and HSE06. HSE06 relaxed those starts. To find two states that a downhill path joins, one charge's structure is then given the other charge and relaxed. Each method relaxed both states at those spins, and followed each along the line through the minima, with closed shells kept unpolarised. Lower electronic states were searched for at both minima's structures, and not at the other points. The points take a looser SCF tolerance than the default, which moved a test's energy by under 0.2 meV. Where the carrier leaves its orbital on the defect, the difference of the two curves is extended as a straight line. Levels have Kumagai and Oba's correction (Phys. Rev. B 89, 195205), and count from that method's own band edges. The ions beyond the cell are added, as a second vibration that a point charge displaces, to the relaxation energies, Huang–Rhys factors, light, barriers and cross-sections. Cross-sections follow Alkauskas, Yan and Van de Walle (Phys. Rev. B 90, 075202), on each method's anharmonic curves. All take HSE06's electron–phonon coupling with the bands within 26 meV of the edge, uncorrected for the cell's charge, and a point charge's Sommerfeld factor at HSE06's harmonic mean mass. That analysis is by our own code. There is no spin–orbit coupling, dispersion term, vibrational entropy or narrowing of the gap by vibrations.", "lab_check": {"result": "This kind missed most of the marks that were set before it was compared with measurements. Only its levels passed. The figures are HSE06's, mostly for Si, Ge and GaN, and no gate oxide or silicon nitride was checked.", "levels": "Passed in HSE06 and DD-r²SCAN, and missed in the other two. 55 of 57 were found, and missed by 0.13 eV on average (10% of the gap), and by up to 0.67. DD-r²SCAN's missed by 0.13, HISS's by 0.18 and r²SCAN's by 0.28. Differences within a host missed by 0.14 eV, which is 90% of their mean size, though those over 0.2 eV had the right sign in 93% of pairs. The only three in oxides (Ga₂O₃ and ZnO) were all about 0.4 eV too shallow (34 to 71% of their depth). HSE06's gaps of GaN and AlN are 8% too narrow, and the other hybrids' 5 to 16% too wide. Oxides' gaps may be further off.", "relaxation_energies": "Missed. 20 were too large by 0.17 eV on average (53% of the measured mean), as an offset and not a factor, and the other hybrids' were larger still. In GaN about 0.07 eV of that comes from how the measured ones are defined. Changes within a host were good to 28%, and those over 0.1 eV had the right sign in 96% of pairs. Ten phonon energies were 37% too low, largely as they leave out the ions beyond the cell.", "light": "Missed. All 16 energies were too low, by 0.45 eV on average (17%; DD-r²SCAN's missed by 12% and HISS's by 11%) and by up to 1.3 in ZnO, though changes over 0.2 eV within a host all had the right sign. Ten widths in GaN were within 11% on average, but their order was unreliable.", "cross_sections": "Missed badly. 30 of 44 got a value. The 16 that release under three times their relaxation energy were off by a median factor of 10, and by up to 10⁵. The other 14 were off by a median factor of about 6,000, and by up to 10¹⁰ or more, nearly all too low, as were all 7 at attractive centres.", "barriers": "Missed. The cross-sections' own had a value for only 11, which missed by 0.02 eV on average, or as much as their size. Of the 16 classical barriers on the curves, 8 were under 0.1 eV, and the rest were 0.12 to 2.3 eV. So a high barrier or a small cross-section here doesn't show that the real capture is slow."}, "known_error": "A random sample, of 69 levels of 25 defects, was repeated in HSE06 in a cell about twice as large, at one k-point. In gaps over 2 eV the levels moved by 0.3% of the gap on average, the relaxation energies by 1.5% of their mean and the barriers by 5% of theirs. In narrower gaps those were 1.3%, 7% and 27%, the last mostly in a few cases. Cross-sections typically moved under twofold, but at worst by over 10⁵ (in Ge). By the later, fuller set of those repeats, about one in nine distances between the minima, and one in seven Huang–Rhys factors, moved by 10% or more. Searching 26 crossings in all coordinates changed their barriers by about 20% of their mean, and lowered 5 by over 0.1 eV. In a small cell, VASP's HSE06 repeated 172 sums of the two relaxation energies to 0.3% of their mean in the wider gaps, and to 0.5% in the narrower. In one more it ended in another electronic state, and was 55% higher. A barrier that rests on an extended curve is rough. Searching 47 defects again, with three times the random moves, found a state that was over 0.1 eV lower at 5 of their 154 stable charges (3%), all in oxides.", "definitions": "Q is the mass-weighted distance along the straight line from the higher charge's minimum (x = 0) to the lower's (x = 1). A charge's relaxation energy is its energy at the other's structure above its own minimum. Its phonon energy is from the cell's curvature along Q about that minimum, and its Huang–Rhys factor counts the phonons in its relaxation. A barrier on the curves is the least classical energy at which the two states meet, with the carrier at its band's edge. Tunnelling or a crossing off the line can make a real activation energy far lower, and a repulsive centre's field adds to it. Marcus's is (released − λ)²/4λ, for the mean relaxation energy λ, where the two are within twofold. A capture is inverted if it releases more than the final charge's relaxation energy. Light's energies are vertical ones, between the level and that band's edge. They're given where they lie in the gap and both charges keep the carrier on the defect, and don't show that it glows. A width is at half height, for a Gaussian. It takes one vibration along the line for all those in the cell, and so is narrower than they would give wherever soft and stiff ones both take part. A cross-section is for direct capture by many phonons alone, into one final structure, and is the coefficient over √(3kT/m), with the density-of-states mass. It leaves out capture through excited or hydrogen-like states, other vibrations, Auger capture and light, so a real one can be far larger. The carrier is taken to be in its band, though many oxides trap holes by themselves. A host's atom between the sites, with an empty site beside it, has sometimes just swung aside by about 1 Å, with its bonds whole. A small v is a vacancy.", "notes_with_values_in_HSE06_unless_they_name_another_method": ["Some of these results are doubtful; see the notes after them."], "band_gap_eV": {"HSE06": 1.35, "DD-r²SCAN": 1.48, "HISS": 1.73, "r²SCAN": 1.03}, "level_above_valence_band_eV": {"HSE06": 0.11, "DD-r²SCAN": 0.17, "HISS": 0.08, "r²SCAN": 0.08}, "distance_between_the_minima_u½Å": {"HSE06": 1.88, "DD-r²SCAN": 1.69, "HISS": 2.02, "r²SCAN": 1.52}, "longest_move_of_an_atom_Å": {"HSE06": 0.09, "DD-r²SCAN": 0.08, "HISS": 0.11, "r²SCAN": 0.06}, "part_of_each_relaxation_energy_from_ions_beyond_the_cell_eV": 0.03, "states": [{"charge": 1, "net_spin_μB": 2, "structure_in_HSE06": "One Pd lies on a 4-fold site of In, with 4 P at 2.35 to 2.40 Å.", "relaxation_is_a_rough_one_from_an_extended_curve_in": "HISS", "relaxation_energy_eV": {"HSE06": 0.1, "DD-r²SCAN": 0.09, "HISS": 0.13, "r²SCAN": 0.07}, "phonon_energy_meV": {"HSE06": 13, "DD-r²SCAN": 13, "HISS": 15, "r²SCAN": 12}, "Huang_Rhys_factor": {"HSE06": 6.0, "DD-r²SCAN": 5.0, "HISS": 7.5, "r²SCAN": 4.0}}, {"charge": 0, "net_spin_μB": 3, "structure_in_HSE06": "One Pd lies on a 4-fold site of In, with 4 P at 2.40 Å.", "relaxation_energy_eV": {"HSE06": 0.12, "DD-r²SCAN": 0.11, "HISS": 0.17, "r²SCAN": 0.08}, "phonon_energy_meV": {"HSE06": 15, "DD-r²SCAN": 15, "HISS": 17, "r²SCAN": 14}, "Huang_Rhys_factor": {"HSE06": 7.0, "DD-r²SCAN": 5.8, "HISS": 8.8, "r²SCAN": 4.5}}], "electron_capture": {"reaction": "Pd_In(+1) + e⁻ → Pd_In(0)", "centre": "attractive", "energy_released_eV": {"HSE06": 1.24, "DD-r²SCAN": 1.31, "HISS": 1.65, "r²SCAN": 0.95}, "barrier_rests_on_an_extended_curve_in": "DD-r²SCAN and HISS", "barrier_on_the_curves_eV": {"HSE06": 1.68, "DD-r²SCAN": 2.1, "HISS": 1.86, "r²SCAN": 1.37}, "Marcus's_barrier_eV": {"HSE06": "over 2.5", "DD-r²SCAN": "over 2.5", "HISS": "over 2.5", "r²SCAN": "over 2.5"}, "emitted_light_eV": {"HSE06": 1.12, "DD-r²SCAN": 1.21, "HISS": 1.48, "r²SCAN": 0.86}, "its_width_at_0_K_eV": {"HSE06": 0.12, "DD-r²SCAN": 0.12, "HISS": 0.15, "r²SCAN": 0.1}, "absorbed_light_that_frees_the_carrier_eV": {"HSE06": 1.34, "DD-r²SCAN": 1.4, "r²SCAN": 1.01}, "doubts_on_the_cross_section": "In HSE06 the capture releases over three times its relaxation energy, where one vibration gives far too little, and other routes usually take over. An attractive centre often captures much faster through its hydrogen-like states.", "direct_multiphonon_cross_section_at_300_K_cm²": {"HSE06": "under 1e-24", "DD-r²SCAN": "under 1e-24", "HISS": "under 1e-24", "r²SCAN": "under 1e-24"}, "in_HSE06": {"coupling_eV_per_u½Å": 0.0012, "coupling_taken_at": "Pd_In(+1)", "Sommerfeld_factor_at_300_K": 3.8}}, "hole_capture": {"reaction": "Pd_In(0) + h⁺ → Pd_In(+1)", "centre": "neutral", "energy_released_eV": {"HSE06": 0.11, "DD-r²SCAN": 0.17, "HISS": 0.08, "r²SCAN": 0.08}, "barrier_rests_on_an_extended_curve_in": "HSE06, DD-r²SCAN, HISS and r²SCAN", "barrier_on_the_curves_eV": {"HSE06": 0.0, "DD-r²SCAN": 0.02, "HISS": 0.01, "r²SCAN": 0.0}, "Marcus's_barrier_eV": {"HSE06": 0.0, "DD-r²SCAN": 0.01, "HISS": 0.01, "r²SCAN": 0.0}, "emitted_light_eV": {"DD-r²SCAN": 0.08}, "absorbed_light_that_frees_the_carrier_eV": {"HSE06": 0.23, "DD-r²SCAN": 0.27, "HISS": 0.25, "r²SCAN": 0.17}, "direct_multiphonon_cross_section_at_300_K_cm²": {"HSE06": 5.6e-14, "DD-r²SCAN": 3.4e-14, "HISS": 2.9e-14, "r²SCAN": 4.9e-14}, "its_range_among_the_hybrids_in_decades": 0.3, "in_HSE06": {"coupling_eV_per_u½Å": 0.025, "coupling_taken_at": "Pd_In(+1)", "Sommerfeld_factor_at_300_K": 1.0, "coefficient_at_300_K_cm³_per_s": 7.9e-07, "cross_section_cm²": {"150 K": 9.7e-14, "450 K": 3.9e-14}, "its_activation_energy_near_300_K_eV": -0.02}}, "agreement_between_methods": {"the_level_lies": {"in the gap's lower half": "HSE06, DD-r²SCAN, HISS and r²SCAN"}, "the_lower_barrier_on_the_curves_is": {"the hole's": "HSE06, DD-r²SCAN, HISS and r²SCAN"}, "the_electron's_capture_is": {"inverted": "HSE06, DD-r²SCAN, HISS and r²SCAN"}, "the_hole's_capture_is": {"inverted": "HSE06, DD-r²SCAN and r²SCAN", "not inverted": "HISS"}, "range_of_λ_among_the_hybrids_as_percent_of_its_mean": 43}, "atoms_in_HSE06": {"orbital_that_takes_the_carrier": "By Löwdin's projections at x = 0.5 and one k-point, which can make like atoms differ, it has 22% on P1 (mostly p), 16% on Pd1 (mostly d), 8% on P2 (mostly p) and 6% on P3 (mostly p), and 14% on the half of the atoms that is furthest from the defect.", "bonds_and_near_distances_that_change_most_Å_from_+1_to_0": ["P1–Pd1 2.348 → 2.403", "In3–P1 2.624 → 2.571", "In1–P2 2.623 → 2.572", "In4–P1 2.618 → 2.571", "In2–P3 2.617 → 2.572", "In5–P1 2.602 → 2.572"], "columns": "atom | place at x = 0, in Å from the defect's middle | move to x = 1, in Å | moments at x = 0 and 1, in μB | Bader charges likewise", "nearest_atoms": ["Pd1 | 0.00 0.00 0.00 | -0.02 -0.01 0.01 | 0.57 0.94 | -0.01 0.03", "P1 | -1.34 -1.36 1.37 | -0.08 -0.04 0.03 | 0.08 0.28 | -0.62 -0.74", "P2 | 1.31 1.36 1.44 | 0.05 0.03 -0.04 | 0.21 0.28 | -0.70 -0.74", "P3 | 1.32 -1.44 -1.37 | 0.04 0.04 -0.02 | 0.23 0.28 | -0.71 -0.74", "P4 | -1.41 1.37 -1.37 | 0.01 0.00 0.00 | 0.28 0.28 | -0.73 -0.74", "In1 | 2.87 2.90 0.00 | 0.03 0.01 0.01 | 0.01 0.03 | 0.97 0.97", "In2 | 2.87 0.00 -2.91 | 0.02 0.00 0.00 | 0.01 0.03 | 0.97 0.97", "In3 | -2.92 -2.91 -0.03 | -0.03 -0.01 0.04 | 0.01 0.03 | 0.97 0.97", "In4 | -2.92 0.03 2.92 | -0.02 -0.04 0.01 | 0.01 0.03 | 0.97 0.97", "In5 | 0.01 -2.94 2.94 | -0.04 0.01 -0.01 | 0.02 0.03 | 0.97 0.97"]}, "curves_in_HSE06": {"columns": "x | Q in u½Å | the cell's energy in eV above its own minimum, of Pd_In(+1) | of Pd_In(0). Brackets mark a point that the curve leaves out, as one charge's electrons are changing their state there or before it, and a dash one that wasn't obtained.", "points": ["-5.70 | -10.71 | 2.595 | (3.934)", "-4.20 | -7.89 | 1.401 | 2.440", "-2.78 | -5.22 | 0.606 | 1.319", "-1.38 | -2.59 | 0.146 | 0.533", "0.00 | 0.00 | 0.000 | 0.096", "0.25 | 0.47 | 0.005 | 0.054", "0.50 | 0.94 | 0.018 | 0.024", "0.75 | 1.41 | 0.041 | 0.006", "1.00 | 1.88 | 0.072 | 0.000", "2.21 | 4.14 | (0.264) | 0.142", "3.47 | 6.52 | – | 0.603", "4.76 | 8.94 | – | 1.397", "6.14 | 11.53 | – | 2.591"]}, "host_crystal": {"primitive_cell_Å": ["2.9534 -2.9534 0.0000", "-2.9534 0.0000 -2.9533", "2.9534 2.9534 0.0000"], "supercell_matrix": [[-3, -6, -3], [-3, 0, 3], [-3, 0, -3]], "nearest_image_Å": 17.7, "means_over_directions_in_r²SCAN": {"optical_permittivity": 9.74, "static_permittivity": 12.7, "mean_longitudinal_optical_phonon_meV": 42}, "masses_of_one_band_and_valley_in_HSE06": {"electron": {"density_of_states": 0.081, "harmonic_mean": 0.081}, "hole": {"density_of_states": 0.68, "harmonic_mean": 0.17}}}, "notes_on_the_results": {"notes_with_values_in_HSE06_unless_they_name_another_method": ["The search for starts, in HSE06 or r²SCAN, met a state a little under its own lowest Pd_In(+1), at this charge or another, in which the host had rearranged further or another defect had formed. That state wasn't taken as a start.", "In the search for starts Pd_In(+1) had another spin within 0.1 eV, so its spin is undecided.", "In this host bonds that should be equal can come out slightly unequal. "]}, "run_times": ["HSE06 relaxation and search for lower electronic states in our DFT code, 3 runs (216 atoms): 52 to 88 s each on one H100.", "HSE06 in our DFT code: both charges' relaxations, the points of both curves, and the searches for lower electronic states (216 atoms): 576 s on one H100.", "HSE06 relaxation of the perfect supercell, and band edges in the primitive cell, in our DFT code (216 atoms): 14 s on one H100.", "HSE06 electron–phonon couplings with the band edges in our DFT code (216 atoms): 425 s on one H100.", "DD-r²SCAN in our DFT code: both charges' relaxations, the points of both curves, and the searches for lower electronic states (216 atoms): 628 s on one H100.", "DD-r²SCAN relaxation of the perfect supercell, and band edges in the primitive cell, in our DFT code (216 atoms): 18 s on one H100.", "HISS in our DFT code: both charges' relaxations, the points of both curves, and the searches for lower electronic states (216 atoms): 717 s on one H100.", "HISS relaxation of the perfect supercell, and band edges in the primitive cell, in our DFT code (216 atoms): 27 s on one H100.", "r²SCAN in our DFT code: both charges' relaxations, the points of both curves, and the searches for lower electronic states (216 atoms): 3,304 s on 32 vCPUs (AMD EPYC 9755).", "r²SCAN relaxation of the perfect supercell, and band edges in the primitive cell, in our DFT code (216 atoms): 38 s on 32 vCPUs (AMD EPYC)."]}